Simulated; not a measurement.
{"formula": "Ca3Pd2Ag7", "space_group": "R-3m", "property": "plasma frequency and Fermi velocity", "method": {"name": "r²SCAN", "program": "The DFT code and BoltzTraP2 26.3.1", "known_error": "In our tests on 28 metals, its plasma frequencies missed the measured ones by 13% in the median and were mostly too high, most of all in the magnets Fe and FeSn, at 1.7 and 2.6 times the measured."}, "notes": ["BoltzTraP2 interpolated the bands from 1794 irreducible k-points. The sums over the Fermi surface are at 300 K, without spin–orbit coupling. The plasma frequency is Drude's, unscreened. All electrons are taken to have one mean free path λ, which isn't calculated. Correlations that make electrons heavier are left out."], "structure": {"cell": {"a": 5.564, "c": 27.572}, "sites": [["Ca", "3a", 0, 0, 0], ["Ca", "6c", 0, 0, 0.1402], ["Pd", "6c", 0, 0, 0.3331], ["Ag", "3b", 0, 0, 0.5], ["Ag", "18h", 0.1655, 0.8345, 0.251]], "relaxed_in": "r²SCAN", "starting_structure": "a calculated one from the Alexandria database"}, "values": {"plasma_frequency_eV": 5.13, "rms_fermi_velocity_1e5_m_per_s": 7.31, "resistivity_times_mean_free_path_1e-16_ohm_m2": 14.3, "lowest_plasma_frequency_eV": 5.09, "highest_plasma_frequency_eV": 5.21, "resistivity_times_mean_free_path_along_best_axis_1e-16_ohm_m2": 13.6, "resistivity_times_mean_free_path_along_worst_axis_1e-16_ohm_m2": 14.7}, "ground_state": {"method": "r²SCAN", "program": "dft", "energy_above_hull_meV_per_atom": 53, "magnetic_order": "none"}, "notes_on_the_results": {"notes": ["The plasma frequency is 5.09 eV in the ab plane and 5.21 along c, with a root mean square of 5.13. On their own k-mesh, these sums have 0.39 states per eV and atom at the Fermi level.", "The resistivity times λ is 14.7 × 10⁻¹⁶ Ω m² in the ab plane and 13.6 along c, with a harmonic mean of 14.3."]}, "run_times": {"this_property": ["r²SCAN single point with band energies (12 atoms, 196 k-points, bands at 42 k-points): 41 s on 4 vCPUs (Intel Xeon).", "r²SCAN single point with band energies, 9 runs (12 atoms, 196 k-points): from 17 s (bands at 98 k-points) to 66 s (bands at 320 k-points) on 16 vCPUs, summing to 6.2 min.", "BoltzTraP2, band interpolation and Boltzmann transport, 5 runs (12 atoms, 6 bands): from 11 s (42 irreducible k-points) to 33 s (1,794 irreducible k-points) on 4 vCPUs (AMD EPYC), summing to 84 s.", "Together these used 1.8 vCPU-hours."]}}